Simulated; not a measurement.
{"material": "Al(111) on SiO₂(100) (rutile structure)", "family": "metal films on ceramics with which they would react", "design": {"metal": "Al(111)", "substrate": "r-SiO2(100)"}, "interface": "Al(111) on SiO₂(100) (rutile structure)", "metal_structure": "fcc", "model": "A clean film on a clean face, at 0 K. It is strained to a common cell with at least six of its atoms to a layer, and never to a smaller one or a multiple of that, even where the two lattices match, so it usually meets the face at many different sites. The work of adhesion is the work to part them, or twice the metal's surface energy if that is less. The contact angle follows from it by the Young–Dupré equation.", "method": "r²SCAN+rVV10 with PAW at 450 eV, in the DFT code. The learned potential PET-MAD searched for the face's reconstruction and the film's placing, and DFT relaxed the lowest that it found, with the ceramic's lower half held and the film's outer layers rigid. There is no dipole correction. Each material's crystal and surface energy, and an insulator's band edges, were calculated once beforehand, and aren't among this design's timed runs.", "check_against_measurements": {"summary": "This method failed its check. On 45 pairs that would react, changes in the work of adhesion were 1.3 J/m² from those of liquid drops, mostly read at second hand, where 0.45 was allowed and predicting none gives 0.94. Under half of the large changes had the right sign. The drops' works were divided by 0.78, for temperature. A real drop lies on the products of its reaction, while this film lies on the unreacted crystal. The angle was not scored, and the height and any barrier are unchecked.", "properties": {}}, "work_of_adhesion_J_per_m2": 0.27, "work_to_part_J_per_m2": 0.27, "work_to_part_before_sides_relax_J_per_m2": 0.27, "work_to_part_by_PET_MAD_J_per_m2": 0.3, "given_back_as_sides_relax_J_per_m2": {"film": 0.0, "ceramic": 0.0}, "contact_angle_degrees": 137, "metal_surface_energy_J_per_m2": 1.03, "ceramic_surface_energy_mean_of_both_faces_J_per_m2": 1.63, "in_the_top_angstrom_of_a_cell_of_the_bare_face": "1 O and 1 Si", "area_angstrom2": 66.8, "film_principal_strains": [0.0404, -0.0678], "angle_as_laid_between_film_shortest_in_plane_bond_and_face_shortest_repeat_degrees": 27.6, "k_mesh": [5, 2, 1], "electron_barrier_with_HSE06_edges_eV": 2.08, "ceramic_HSE06_gap_on_its_mesh_eV": 7.74, "barrier_range_over_the_middle_atoms_eV": 0.06, "barrier_definition": "The bulk's HSE06 conduction edge, lined up on the electrostatic potential at the slab's middle atoms, less the slab's r²SCAN+rVV10 Fermi level. The range is the span of those atoms' line-ups. That span is between single sites of a thin, relaxed slab, and isn't the mean's error. In 173 test designs the innermost atoms alone moved the mean by at most about 0.25 eV.", "bulk_HSE06_and_r2SCAN_edges_seconds_on_16_CPUs": 4, "crystals": ["SiO₂ is indexed in P42/mnm, with a = 4.175 Å, c = 2.668 Å, as DFT relaxed it. It started from the Crystallography Open Database's entry 9005796, which PET-MAD relaxed first."], "structure_relaxed_by_PET_MAD": {"cell_angstrom": [[-4.175, 2.668, 0.0], [-8.351, -10.672, 0.0], [0.0, 0.0, 29.151]], "elements": ["O", "O", "O", "O", "O", "O", "Si", "Si", "Si", "Si", "Si", "Si", "O", "O", "O", "O", "O", "O", "O", "O", "O", "O", "O", "O", "Si", "Si", "Si", "Si", "Si", "Si", "O", "O", "O", "O", "O", "O", "O", "O", "O", "O", "O", "O", "Si", "Si", "Si", "Si", "Si", "Si", "O", "O", "O", "O", "O", "O", "O", "O", "O", "O", "O", "O", "Si", "Si", "Si", "Si", "Si", "Si", "O", "O", "O", "O", "O", "O", "Al", "Al", "Al", "Al", "Al", "Al", "Al", "Al", "Al", "Al", "Al", "Al", "Al", "Al", "Al", "Al", "Al", "Al", "Al", "Al", "Al", "Al", "Al", "Al", "Al", "Al", "Al", "Al", "Al", "Al", "Al", "Al", "Al", "Al", "Al", "Al", "Al", "Al", "Al", "Al"], "positions_angstrom": [[-7.774, -9.339, 5.5], [-7.774, -4.003, 5.5], [-7.774, -6.671, 5.5], [-3.599, -4.003, 5.5], [-3.599, 1.332, 5.5], [-3.599, -1.336, 5.5], [-8.251, -8.005, 6.406], [-8.251, -2.669, 6.406], [-8.251, -5.337, 6.406], [-4.075, -2.669, 6.406], [-12.426, -8.005, 6.406], [-4.075, -0.002, 6.406], [-9.274, -6.67, 7.15], [-5.099, -4.002, 7.15], [-9.274, -4.002, 7.15], [-5.099, -1.334, 7.15], [-9.274, -9.338, 7.15], [-5.099, 1.333, 7.15], [-11.29, -8.004, 7.694], [-7.115, -5.336, 7.694], [-7.115, -8.004, 7.694], [-7.115, -2.668, 7.694], [-2.939, -0.001, 7.694], [-2.939, -2.668, 7.694], [-10.431, -6.67, 8.477], [-6.256, -4.002, 8.477], [-6.256, -6.67, 8.477], [-6.256, -1.334, 8.477], [-10.431, -9.338, 8.477], [-2.08, -1.334, 8.477], [-9.628, -8.004, 9.29], [-5.452, -5.336, 9.29], [-9.628, -5.336, 9.29], [-5.452, -2.668, 9.29], [-1.277, -0.0, 9.29], [-5.452, 0.0, 9.29], [-7.534, -9.333, 9.816], [-7.544, -4.003, 9.808], [-7.539, -6.677, 9.82], [-3.363, -4.001, 9.805], [-3.362, 1.336, 9.804], [-3.361, -1.332, 9.804], [-8.377, -8.009, 10.564], [-8.362, -2.661, 10.57], [-8.37, -5.334, 10.562], [-4.188, -2.665, 10.569], [-12.551, -8.01, 10.562], [-4.193, -0.001, 10.567], [-9.228, -6.668, 11.399], [-5.058, -4.004, 11.378], [-9.236, -4.011, 11.39], [-5.054, -1.332, 11.377], [-9.224, -9.329, 11.384], [-5.056, 1.337, 11.378], [-11.398, -8.007, 11.939], [-7.23, -5.333, 11.944], [-7.195, -8.005, 11.995], [-7.221, -2.668, 11.948], [-3.04, 0.004, 11.945], [-3.042, -2.667, 11.947], [-10.398, -6.708, 12.63], [-6.194, -3.978, 12.646], [-6.217, -6.631, 12.623], [-6.191, -1.323, 12.648], [-10.378, -9.352, 12.644], [-2.019, -1.335, 12.652], [-9.89, -8.004, 13.581], [-5.714, -5.333, 13.575], [-9.897, -5.333, 13.664], [-5.696, -2.661, 13.579], [-1.521, 0.004, 13.581], [-5.695, 0.004, 13.583], [-4.617, 1.104, 16.675], [-1.743, 0.834, 16.669], [-6.365, -1.09, 16.682], [-3.411, -1.323, 16.712], [-8.036, -3.316, 16.64], [-5.058, -3.482, 16.664], [-9.69, -5.318, 15.614], [-6.688, -5.664, 16.614], [-11.313, -7.329, 16.701], [-8.492, -7.616, 16.628], [-1.856, -0.678, 19.023], [-3.117, 1.725, 19.022], [-3.53, -2.829, 19.025], [-4.789, -0.419, 19.02], [-5.202, -4.978, 18.994], [-6.452, -2.571, 19.018], [-6.886, -7.092, 18.973], [-8.134, -4.703, 19.003], [-8.55, -9.206, 19.007], [-9.804, -6.801, 19.003], [-3.261, 0.139, 21.348], [-0.338, -0.128, 21.348], [-4.931, -1.996, 21.348], [-2.009, -2.262, 21.348], [-6.602, -4.13, 21.348], [-3.679, -4.397, 21.348], [-8.272, -6.264, 21.348], [-5.349, -6.531, 21.348], [-9.942, -8.399, 21.348], [-7.019, -8.666, 21.348], [-4.653, 1.028, 23.651], [-1.73, 0.761, 23.651], [-6.323, -1.106, 23.651], [-3.4, -1.373, 23.651], [-7.993, -3.241, 23.651], [-5.07, -3.508, 23.651], [-9.663, -5.375, 23.651], [-6.741, -5.642, 23.651], [-11.334, -7.509, 23.651], [-8.411, -7.776, 23.651]]}, "structure_relaxed_by_DFT": {"cell_angstrom": [[-4.175, 2.668, 0.0], [-8.351, -10.672, 0.0], [0.0, 0.0, 29.151]], "elements": ["O", "O", "O", "O", "O", "O", "Si", "Si", "Si", "Si", "Si", "Si", "O", "O", "O", "O", "O", "O", "O", "O", "O", "O", "O", "O", "Si", "Si", "Si", "Si", "Si", "Si", "O", "O", "O", "O", "O", "O", "O", "O", "O", "O", "O", "O", "Si", "Si", "Si", "Si", "Si", "Si", "O", "O", "O", "O", "O", "O", "O", "O", "O", "O", "O", "O", "Si", "Si", "Si", "Si", "Si", "Si", "O", "O", "O", "O", "O", "O", "Al", "Al", "Al", "Al", "Al", "Al", "Al", "Al", "Al", "Al", "Al", "Al", "Al", "Al", "Al", "Al", "Al", "Al", "Al", "Al", "Al", "Al", "Al", "Al", "Al", "Al", "Al", "Al", "Al", "Al", "Al", "Al", "Al", "Al", "Al", "Al", "Al", "Al", "Al", "Al"], "positions_angstrom": [[-7.774, -9.339, 5.5], [-7.774, -4.003, 5.5], [-7.774, -6.671, 5.5], [-3.599, -4.003, 5.5], [-3.599, 1.332, 5.5], [-3.599, -1.336, 5.5], [-8.251, -8.005, 6.406], [-8.251, -2.669, 6.406], [-8.251, -5.337, 6.406], [-4.075, -2.669, 6.406], [-12.426, -8.005, 6.406], [-4.075, -0.002, 6.406], [-9.274, -6.67, 7.15], [-5.099, -4.002, 7.15], [-9.274, -4.002, 7.15], [-5.099, -1.334, 7.15], [-9.274, -9.338, 7.15], [-5.099, 1.333, 7.15], [-11.29, -8.004, 7.694], [-7.115, -5.336, 7.694], [-7.115, -8.004, 7.694], [-7.115, -2.668, 7.694], [-2.939, -0.001, 7.694], [-2.939, -2.668, 7.694], [-10.431, -6.67, 8.477], [-6.256, -4.002, 8.477], [-6.256, -6.67, 8.477], [-6.256, -1.334, 8.477], [-10.431, -9.338, 8.477], [-2.08, -1.334, 8.477], [-9.628, -8.004, 9.29], [-5.452, -5.336, 9.29], [-9.628, -5.336, 9.29], [-5.452, -2.668, 9.29], [-1.277, 0.0, 9.29], [-5.452, 0.0, 9.29], [-7.536, -9.337, 9.773], [-7.536, -4.002, 9.772], [-7.536, -6.67, 9.772], [-3.36, -4.002, 9.773], [-3.361, 1.334, 9.773], [-3.36, -1.334, 9.773], [-8.347, -8.003, 10.578], [-8.346, -2.668, 10.579], [-8.347, -5.336, 10.578], [-4.17, -2.668, 10.58], [-12.522, -8.003, 10.579], [-4.171, 0.0, 10.58], [-9.211, -6.67, 11.353], [-5.035, -4.002, 11.353], [-9.211, -4.002, 11.354], [-5.035, -1.334, 11.354], [-9.211, -9.337, 11.353], [-5.035, 1.335, 11.355], [-11.37, -8.002, 11.913], [-7.194, -5.336, 11.911], [-7.193, -8.002, 11.913], [-7.194, -2.668, 11.913], [-3.018, 0.001, 11.912], [-3.018, -2.668, 11.913], [-10.344, -6.67, 12.648], [-6.169, -4.003, 12.647], [-6.168, -6.671, 12.646], [-6.167, -1.335, 12.649], [-10.344, -9.337, 12.647], [-1.994, -1.334, 12.65], [-9.844, -8.004, 13.543], [-5.673, -5.337, 13.545], [-9.847, -5.335, 13.547], [-5.669, -2.67, 13.543], [-1.498, 0.003, 13.548], [-5.668, -0.0, 13.544], [-4.68, 0.936, 16.718], [-1.77, 0.666, 16.709], [-6.379, -1.186, 16.741], [-3.447, -1.459, 16.71], [-8.036, -3.322, 16.675], [-5.109, -3.587, 16.719], [-9.701, -5.464, 16.716], [-6.796, -5.722, 16.695], [-11.373, -7.606, 16.678], [-8.437, -7.875, 16.666], [-1.918, -0.903, 19.082], [-3.168, 1.498, 19.072], [-3.593, -3.038, 19.08], [-4.839, -0.636, 19.086], [-5.261, -5.178, 19.071], [-6.519, -2.776, 19.076], [-6.935, -7.312, 19.063], [-8.181, -4.911, 19.072], [-8.594, -9.442, 19.064], [-9.849, -7.043, 19.067], [-3.33, -0.077, 21.422], [-0.408, -0.344, 21.422], [-5.0, -2.211, 21.422], [-2.078, -2.478, 21.422], [-6.671, -4.346, 21.422], [-3.748, -4.612, 21.422], [-8.341, -6.48, 21.422], [-5.418, -6.747, 21.422], [-10.011, -8.614, 21.422], [-7.088, -8.881, 21.422], [-4.722, 0.812, 23.725], [-1.799, 0.546, 23.725], [-6.392, -1.322, 23.725], [-3.469, -1.589, 23.725], [-8.062, -3.456, 23.725], [-5.14, -3.723, 23.725], [-9.732, -5.59, 23.725], [-6.81, -5.857, 23.725], [-11.403, -7.725, 23.725], [-8.48, -7.992, 23.725]]}, "notes_on_the_results": {"warnings": ["By PET-MAD's energies of known phases, these two would react, by 0.45 eV an atom. This is their contact before any new phase has grown."]}, "run_times": ["search of a film's placings with PET-MAD (112 atoms): 82 s on 16 vCPUs (Intel Xeon).", "r²SCAN+rVV10 relaxation of a slab, 5 runs (40 to 112 atoms): 17 to 691 s each on 16 vCPUs (AMD EPYC, Intel Xeon).", "r²SCAN+rVV10 levels of a slab (112 atoms): 46 s on 16 vCPUs (Intel Xeon)."]}